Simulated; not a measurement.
{"formula": "Hf2CrB6", "space_group": "P6/mmm", "property": "relaxed structure and formation energy", "method": {"name": "r²SCAN", "program": "dft", "known_error": "On magnetic metals in our tests, it missed measured formation enthalpies by 0.08 eV per atom and volumes by 2% on average. Its competing phases and elements may have used any of our builds. Put on one zero, their energies agreed within 0.13 meV per atom in nine of ten, but about one magnetic run in fifty ended in another state."}, "notes": ["A learned potential took the relaxation's first steps, and DFT finished it. No distortion of lower symmetry was looked for, except any that an order of spins or orbitals brings, so the crystal may be unstable against one.", "The values with spin–orbit coupling rest on a further run, with no atom moved and the spins started along c. All the others leave it out.", "The hull is built from a list of measured and predicted phases of these elements, in the same method. Most of those were relaxed by a learned potential and then loosely by DFT, which in a few left the potential's cell as it was.", "In our tests the cohesive energies of 22 transition metals missed by 0.4 eV per atom on average, and a compound carries its elements' errors in proportion.", "The states at the Fermi level are averaged over about 0.1 eV.", "Our list of phases has no other structure of this formula, so none was compared.", "r²SCAN puts the magnetic metals Cr, Fe and Co too low in energy beside many of their compounds, so one that has been made can seem unstable, most of all where that element is among its competing phases. In our tests, the formation energies of CoSb, Co₂P, Zr₂Co, HfCo₂, FeGe, FeSi and Cr₃Si lay about 0.1 to 0.2 eV per atom above measured ones, but those of Pt's alloys with Cr or Fe (CrPt₃, FePt, FePt₃ and Fe₃Pt) lay about as far below.", "r²SCAN can give a metal moments that are too large, or that the real one lacks, and can choose the wrong order."], "values": {"formation_energy_eV_per_atom": -0.773, "energy_above_hull_meV_per_atom": 57, "cohesive_energy_eV_per_atom": 6.7, "band_gap_eV": 0.0, "states_at_fermi_level_per_eV_per_atom": 0.13, "unenhanced_sommerfeld_coefficient_mJ_per_K2_per_mol_of_atoms": 0.31, "density_g_per_cm3": 9.37, "volume_Å3_per_atom": 9.33, "magnetic_order": "ferromagnetic", "kind_of_order_is_decided_in_this_method": true, "net_moment_μB_per_formula_unit": 2.25, "formation_energy_with_spin_orbit_eV_per_atom": -0.773, "band_gap_with_spin_orbit_eV": 0.0, "states_at_fermi_level_with_spin_orbit_per_eV_per_atom": 0.14, "dimensions_of_bonding": 3, "is_polar": false, "nearest_neighbours_Å": {"B–B": 1.76, "Cr–B": 2.44, "Hf–B": 2.47}, "neighbours": {"Hf": "12 B at 2.47 Å, 5 Hf (3 at 3.09 and 2 at 3.39 Å) and 3 Cr at 3.09 Å", "Cr": "12 B at 2.44 Å and 6 Hf at 3.09 Å", "B": "3 B (2 at 1.76 and 1 at 1.83 Å), 2 Cr at 2.44 Å and 4 Hf at 2.47 Å"}, "shortest_distances_of_other_pairs_Å": {"Cr–Cr": 3.39}, "lowest_mixture_of_other_formulas": [{"formula": "HfB2", "space_group": "P6/mmm", "share_of_atoms": 0.667, "formation_energy_eV_per_atom": -1.07, "structure_is_from": "the Materials Project"}, {"formula": "CrB2", "space_group": "P6/mmm", "share_of_atoms": 0.333, "formation_energy_eV_per_atom": -0.351, "structure_is_from": "the Materials Project"}], "energy_above_that_mixture_meV_per_atom": 57}, "structure": {"cell": {"a": 5.343, "c": 3.394}, "sites": [["Hf", "2c", "1/3", "2/3", 0], ["Cr", "1a", 0, 0, 0], ["B", "6k", 0.329, 0, 0.5]], "relaxed_in": "r²SCAN", "before_relaxation": {"source": "a guess, made by putting other elements into a known structure and scaling its cell", "space_group": "P6/mmm", "cell": {"a": 5.39, "c": 3.28}, "sites": [["Hf", "2c", "1/3", "2/3", 0], ["Cr", "1a", 0, 0, 0], ["B", "6k", 0.331, 0, 0.5]]}}, "notes_on_the_results": {"notes": ["The formation energy is relative to hcp Hf, antiferromagnetic bcc Cr and α-rhombohedral B.", "Its electrons could fill whole bands, but these overlap the next by at least 1.42 eV."]}, "run_times": {"relaxation_and_ground_state": ["The learned potential PET-OMat, first guess at the structure, which DFT may not use (9 atoms): 9 s on 4 vCPUs (AMD EPYC).", "r²SCAN single point, 4 runs (9 atoms): from 8 s (175 k-points, spin-polarised) to 21 s (1,215 k-points, spin-polarised) on 4 vCPUs (AMD EPYC), summing to 51 s.", "r²SCAN single point, 8 runs (spin-polarised): from 8 s (18 atoms, 384 k-points, light settings) to 50 s (36 atoms, 264 k-points) on 16 vCPUs (AMD EPYC), summing to 3.2 min.", "r²SCAN relaxation, 3 runs (spin-polarised): from 10 s (9 atoms, 539 k-points, 6 steps) to 50 s (36 atoms, 112 k-points, 5 steps) on 16 vCPUs (AMD EPYC), summing to 73 s.", "r²SCAN single point with band energies (9 atoms, 1,215 k-points, bands at 204 k-points, spin-polarised): 10 s on 16 vCPUs (AMD EPYC).", "r²SCAN single point with density of states (9 atoms, 324 k-points, 2,592-point k-mesh for the density of states, spin-polarised): 9 s on 16 vCPUs (AMD EPYC).", "r²SCAN+SOC single point with density of states (9 atoms, 324 k-points, 2,592-point k-mesh for the density of states): 22 s on 16 vCPUs (AMD EPYC).", "Together these used 86 vCPU-minutes."]}}